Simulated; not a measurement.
{"formula": "Ba3In2Sn3", "space_group": "Cmcm", "property": "electric field gradients and quadrupole couplings", "method": {"name": "r²SCAN", "program": "dft", "known_error": "In our tests on 74 crystals, 83 quadrupole couplings of various elements lay typically 10% from the measured ones, and within 25% four times in five, though small ones can be far off."}, "notes": ["The gradients are for atoms at rest. Vzz is the tensor's principal value of largest size. A coupling is the size of eQVzz/h, for the isotope's tabulated quadrupole moment Q (Stone, IAEA, INDC(NDS)-0833, 2021). A site's number counts its element's sites in the structure's order.", "Spin–orbit coupling is left out, which can move the gradients at and beside In and Sn. In our tests it moved some heavy elements' by next to nothing, and Bi's in Bi₂Se₃ by over half.", "At Ba1, Ba2, Sn1 and Sn2, a coarser mesh of k-points may change the gradient by up to a quarter, or by 0.04 × 10²¹ V/m² where it is small."], "caution": "Some of these results are doubtful; see the notes after them.", "values": {"sites": {"Ba1": {"Vzz_1e21_V_per_m2": -6.65, "asymmetry": 0.95, "isotope": "137Ba", "quadrupole_coupling_size_MHz": 38.0, "highest_NQR_line_MHz": 21.6}, "Ba2": {"Vzz_1e21_V_per_m2": -6.42, "asymmetry": 0.9, "isotope": "137Ba", "quadrupole_coupling_size_MHz": 36.7, "highest_NQR_line_MHz": 20.7}, "In": {"Vzz_1e21_V_per_m2": 2.71, "asymmetry": 0.75, "Vzz_axis": "at 82° to its shortest bond (to Sn)", "isotope": "115In", "quadrupole_coupling_size_MHz": 50.6, "highest_NQR_line_MHz": 8.03}, "Sn1": {"Vzz_1e21_V_per_m2": -21.7, "asymmetry": 0.22}, "Sn2": {"Vzz_1e21_V_per_m2": -5.57, "asymmetry": 0.74}}}, "structure": {"cell": {"a": 5.024, "b": 13.225, "c": 16.904}, "sites": [["Ba", "4c", 0, 0.1566, 0.25], ["Ba", "8f", 0, 0.4319, 0.1063], ["In", "8f", 0, 0.2613, 0.5977], ["Sn", "4c", 0, 0.8624, 0.25], ["Sn", "8f", 0, 0.1316, 0.0472]], "relaxed_in": "r²SCAN", "starting_structure": "a calculated one from the Alexandria database"}, "ground_state": {"method": "r²SCAN", "program": "dft", "energy_above_hull_meV_per_atom": 43, "magnetic_order": "none"}, "notes_on_the_results": {"notes": ["By Löwdin's projections, In's p orbital along the axis of Vzz holds 0.66 electrons, and the two across it 0.69 each on average. These counts move charge from anions to cations, so they compare only between sites with like neighbours, and to about 0.03 electron. In our tests an imbalance of under 0.2 electron followed the gradient poorly.", "Where the asymmetry is near 1, Vzz's sign and axis say little."]}, "run_times": {"this_property": ["r²SCAN single point with electric field gradients, 2 runs (16 atoms): 34 s (160 k-points) and 38 s (450 k-points) on 16 vCPUs.", "r²SCAN single point (16 atoms, 160 k-points): 28 s on 16 vCPUs (AMD EPYC).", "Together these used 27 vCPU-minutes."]}}